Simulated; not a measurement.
{"title": "Selective deposition: binding and first reactions of HfCpCl₃ [trichloro(cyclopentadienyl)hafnium] on hydroxylated monoclinic ZrO₂(-111), with 4.5 bridging OH per nm²", "notation": "A star marks what is bound to the surface. Cp is cyclopentadienyl.", "series": [{"series": "Selective deposition: HfCpCl₃ [trichloro(cyclopentadienyl)hafnium] on each surface", "what_changes": "the surface"}, {"series": "Selective deposition: each precursor on hydroxylated monoclinic ZrO₂(-111), with 4.5 bridging OH per nm²", "what_changes": "the precursor"}], "method": {"slab": "The slab was cut from the bulk crystal, with 3 trilayers, of which the lowest is held. Water was split on it, at places that were sought with the learned potential PET-MAD and ranked in r²SCAN+rVV10. Its back has the same ending, which is held too. For this record DFT relaxed all but the 45 held atoms of the slab's 126 (Zr₃₆H₁₂O₇₈), in a periodic cell of 11.97 by 12.18 Å at 114° (1.33 nm²) that is 30 Å high.", "dft": "Plane-wave PAW DFT, with a cutoff of 540 eV (around which the plane waves fade out), the Γ point alone, Gaussian smearing of 0.01 eV and a dipole correction. Each gas is one molecule in a box, at the same cutoff. Structures were converged on r²SCAN+rVV10's own forces, to 0.03 eV/Å unless a doubt says otherwise, by our optimiser, in which a learned potential only chooses the next point. Each energy is then a single point with a search for lower electronic states, magnetic ones included. The values in HSE06-D3(BJ), optB88-vdW, rev-vdW-DF2 and ωB97M-V are such single points on r²SCAN+rVV10's structures, and not those methods' own minima or saddles.", "search_for_poses": "Poses of the whole molecule were proposed by the learned potential PET-MAD-S 1.6.0 and another learned potential, from 240 starts and by brief heating. DFT relaxed 7 of the lowest. The bound state is the lowest that stayed whole, of those and of the reactions' own starts, and a lower one may exist.", "search_for_reactions": "The sorts of reaction were chosen by rule, from the molecule's groups and the face's sites. Each was searched with the potential PET-MAD (PET-MAD-S 1.6, learned from r²SCAN without spin), with D3(BJ) added, from many docked starts at a few sites of each kind and from the lowest poses, by climbing from half-made bonds and by driving them. A second search with a learned potential proposed further paths. DFT followed the likeliest paths of the likeliest sorts, going by their tops and by how firmly their products are held. A product is its own path's, where one was joined, and a lower one may lie at another site. A saddle has a negative curvature in DFT, and was followed down on both sides unless its outcome says otherwise. No barrier was searched for between the gas, the bound state and a path's own start. A lower path, or another reaction altogether, may exist.", "warnings": "The optimiser's points go through the program's interface for dynamics, which can warn of a trajectory's energy whenever the search jumps to an unrelated structure. A real change of electronic state at a given structure shows against its single point, and is then listed as a doubt.", "states": "All of these are r²SCAN+rVV10's, unless a key names another method. An atom's number is its place in the cell, and a bonded neighbour is any atom within about 1.3 times the sum of the covalent radii, which at a saddle can be a mere contact. Energies count from the surface before the step, with any arriving gas far away. An imaginary wavenumber is from DFT's curvature along a direction that the optimiser's model gave, so its size is a lower limit. A slab's gap and edges are those of the whole thin slab at its k-points, surface states and underside included, so they aren't the material's own. Where a molecule has no bound empty level, its LUMO is a state of its box. The dipole is the whole cell's, and is positive where its positive end is on top. Lists of vibrations hold the other atoms still, and so can give a smaller imaginary one. Positions are those of the molecule and the atoms that hold it, with the vacuum along +z."}, "known_errors": ["This method's transition states missed our check against measurements: r²SCAN+rVV10 put 18 of 19, mostly of small molecules on silicon and metals, lower against the gas than experiments do, and was off by 0.38 eV on average (76% of their mean size, or 3.7 decades in a rate at 250 °C), and rev-vdW-DF2 by 0.30 eV (59%). A second check judged r²SCAN+rVV10's mean errors by pass marks that we fixed beforehand. Its measurements are mostly of small molecules, and its desorptions mostly of weakly bound ones, near 200 K. The 55 free-energy barriers to desorption from metals were 22% off, mostly too high, which passes, but is no better than guessing one value for all (rev-vdW-DF2 was 30% off, mostly too low, and misses). Without Au and Ag r²SCAN+rVV10's error is 32%, which would miss. The 31 on bare oxides and graphite were 18% off, which passes (rev-vdW-DF2 was 29% off, and misses). The 20 prefactors of desorption were 1.5 decades off, mostly too high, which only just passes, but is no better than guessing one value for all. The 16 free-energy barriers to a first reaction on metals were 26% off, mostly too low, which misses (rev-vdW-DF2 was 26% off, mostly too low, and misses). The 14 free-energy barriers to a layer's decomposition on metals were 51% off, mostly too high, which misses, and is no better than guessing one value for all (rev-vdW-DF2 was 50% off, and misses). The worst was four times too high, in a perfect layer that left its fragments no free site, and 3 more layers gave no value. The 10 chances that a precursor reacts at a collision were 4.2 decades off, too high in 8, which misses, and is no better than guessing one value for all (rev-vdW-DF2 was 4.0 decades off, too high in 8, and misses). About half of those references are our estimates from the dose that saturates a face, whereas the calculation is for its best site. The 12 chances that H₂ or CH₄ reacts at a collision with a metal were 1.6 decades off, too high in 12, which passes (rev-vdW-DF2 was 1.0 decades off, too high in 10, and passes). The 43 full layers' densities were 27% off, which misses. On metals the outcome was right for 42 of 43 molecules that react on heating, and 18 of 27 that leave whole, which misses. Another 5 of its slowest cases hadn't ended. No rate was checked for a precursor of Mo, Ru or Hf, on a native oxide, or for any precursor on a layer.", "In r²SCAN+rVV10, 39 bound states moved by 0.02 eV on average (1% of the binding), and by 0.2 eV at most. The tops of 34 fastest reactions moved by 0.11 eV (11% of the barrier): four were lower by 0.1 to 0.5 eV, and three were higher, the worst by 0.8 and 1.2 eV. Once a slower reaction's top fell by 0.5 eV, which made it the fastest. Both searches share their potentials and their rules for sites, so they can miss the same path.", "Outside the rates, energies are electronic ones, extrapolated to no smearing, with no zero-point, thermal or entropy terms and no spin–orbit coupling. They hold for this slab and coverage, and the slab's size wasn't varied for this case.", "The face is one ideal slab, without steps, defects or impurities other than any that its description names, and it carries one such molecule in each cell.", "These are calculated steps on ideal slabs, and no forecast of whether or where a film grows, even where the methods agree. A rule that we built on such steps called 22 of 50 published cases of selective deposition rightly (44%), where always saying “no selectivity” gets 25."], "doubts": ["Some of these results are doubtful; see the notes after them."], "binding": {"value": {"quantity": "adsorption energy, which is negative where it binds. With its sign turned it's the barrier to desorption, if none lies in the way of adsorption", "eV": {"r²SCAN+rVV10": -2.94, "HSE06-D3(BJ)": -3.31, "optB88-vdW": -2.7, "rev-vdW-DF2": -2.46, "ωB97M-V": -3.18}, "agreement": "The slab's 5 methods with dispersion agree on the sign, and span 0.85 eV, or 29% of r²SCAN+rVV10's value."}, "relaxed_poses_above_the_lowest_in_r²SCAN+rVV10_eV": "0.00, 0.08, 0.08, 0.14, 0.28, 0.37, 0.57. These are the relaxations' own energies, before any search for a lower magnetic state.", "held_by": "2 bonds between its Hf and the face's O, 2 bonds between its Cl and the face's Zr and 1 hydrogen bond between its Cl and the face's H", "shortest_distances_Å": {"its Hf to the face's O": 2.11, "its Cl to the face's Zr": 2.78, "its Cl to the face's H": 1.97}, "its_most_stretched_bond": "Hf–Cl, by 12%", "states": {"the surface alone": {"bonded_neighbours_Å": {"O107": "Zr100 2.05, Zr103 2.17, Zr97 2.20", "O119": "H125 0.96, Zr97 2.19, Zr103 2.36"}, "bader_charges_e": {"O107": -1.3, "O119": -1.26}, "gap_eV": {"r²SCAN+rVV10": 4.43, "HSE06-D3(BJ)": 5.56}, "band_edges_from_the_vacuum_eV": {"r²SCAN+rVV10": {"highest_filled": -6.52, "lowest_empty": -2.09}, "HSE06-D3(BJ)": {"highest_filled": -7.22, "lowest_empty": -1.67}}, "dipole_e_Å": 0.0}, "the free molecule": {"bonded_neighbours_Å": {"Hf127": "Cl140 2.33, Cl138 2.33, Cl139 2.33, C128 2.47, C131 2.48, C130 2.48, C129 2.48, C132 2.48"}, "bader_charges_e": {"Hf127": 2.33}, "homo_lumo_gap_eV": {"r²SCAN+rVV10": 4.69, "HSE06-D3(BJ)": 5.51}}, "the bound molecule": {"bonded_neighbours_Å": {"O107": "Hf127 2.18, Zr97 2.24, Zr100 2.32, Zr103 2.44", "O119": "H125 0.96, Hf127 2.11, Zr103 2.15", "Hf127": "O119 2.11, O107 2.18, Cl139 2.49, Cl138 2.50, Cl140 2.62, C131 2.53, C132 2.53, C130 2.54, C128 2.55, C129 2.56"}, "bader_charges_e": {"O107": -1.38, "O119": -1.27, "Hf127": 2.47, "sum over the atoms from the gas": -0.1}, "gap_eV": {"r²SCAN+rVV10": 3.91, "HSE06-D3(BJ)": 4.78}, "dipole_e_Å": -0.09}}, "vibrations": {"method": "r²SCAN+rVV10, harmonic, with imaginary wavenumbers written as negative", "moving_atoms": "C5H7Cl3HfO2", "zero_point_energy_less_the_reactants_eV": 0.03, "wavenumbers_per_cm": [3802, 3334, 3252, 3240, 3237, 3225, 3213, 1477, 1473, 1404, 1400, 1290, 1159, 1091, 1090, 1043, 1040, 933, 927, 864, 861, 860, 843, 839, 836, 797, 622, 621, 620, 545, 490, 457, 418, 384, 344, 306, 287, 271, 265, 249, 242, 215, 203, 183, 168, 158, 132, 103, 102, 77, 64, 56, 48, 42]}, "positions_Å": "Zr97 7.66 2.07 14.34; Zr100 10.24 -0.42 14.52; Zr103 10.79 3.69 14.76; O107 9.60 1.64 15.36; O119 10.49 3.62 16.89; H125 10.08 4.44 17.19; Hf127 9.61 1.81 17.54; C128 10.89 1.58 19.73; C129 10.71 2.96 19.55; C130 9.32 3.23 19.62; C131 8.66 2.01 19.87; C132 9.63 0.99 19.93; H133 11.84 1.06 19.70; H134 11.48 3.68 19.34; H135 8.85 4.19 19.50; H136 7.59 1.87 19.94; H137 9.43 -0.07 20.06; Cl138 11.17 -0.10 17.14; Cl139 7.84 0.07 17.56; Cl140 7.52 3.24 16.86"}, "reactions": [{"sort": "exchange of its C₅H₅ with the face's O–H", "equation": "O–H* + HfCpCl₃ → O–HfCl₃* + CpH", "reacting_bonds": {"where_the_path's_search_began": "at an OH bonded to two Zr, with that group's own hydrogen", "bonds_to_form": ["H125–C130", "Hf127–O119"], "bonds_to_break": ["O119–H125"], "bonds_free_to_break_or_stay": ["Hf127–C128", "Hf127–C129", "Hf127–C130", "Hf127–C131", "Hf127–C132"]}, "outcome": "One saddle was found on the path.", "doubts": ["Some of these results are doubtful; see the notes after them."], "values": [{"quantity": "barrier, from the bound molecule to the highest saddle", "eV": {"r²SCAN+rVV10": 1.1, "HSE06-D3(BJ)": 1.13, "optB88-vdW": 0.99, "rev-vdW-DF2": 0.99, "ωB97M-V": 1.39}, "agreement": "The slab's 5 methods with dispersion span 0.40 eV, or 36% of r²SCAN+rVV10's value."}, {"quantity": "energy of the highest saddle, from the reactants apart", "eV": {"r²SCAN+rVV10": -1.84, "HSE06-D3(BJ)": -2.18, "optB88-vdW": -1.71, "rev-vdW-DF2": -1.48, "ωB97M-V": -1.79}, "agreement": "The slab's 5 methods with dispersion agree on the sign, and span 0.70 eV, or 38% of r²SCAN+rVV10's value."}, {"quantity": "reaction energy with all the products on the surface, from the reactants apart", "eV": {"r²SCAN+rVV10": -2.23, "HSE06-D3(BJ)": -2.59, "optB88-vdW": -2.14, "rev-vdW-DF2": -1.85, "ωB97M-V": -2.36}, "agreement": "The slab's 5 methods with dispersion agree on the sign, and span 0.74 eV, or 33% of r²SCAN+rVV10's value."}, {"quantity": "reaction energy with the by-product in the gas, from the reactants apart", "eV": {"r²SCAN+rVV10": -1.74, "HSE06-D3(BJ)": -2.12, "optB88-vdW": -1.7, "rev-vdW-DF2": -1.53, "ωB97M-V": -1.8}, "agreement": "The slab's 5 methods with dispersion agree on the sign, and span 0.59 eV, or 34% of r²SCAN+rVV10's value."}, {"quantity": "desorption energy of the by-product, which includes the surface's relaxation afterwards, with no barrier searched for", "eV": {"r²SCAN+rVV10": 0.49, "HSE06-D3(BJ)": 0.47, "optB88-vdW": 0.44, "rev-vdW-DF2": 0.33, "ωB97M-V": 0.55}, "agreement": "The slab's 5 methods with dispersion agree on the sign, and span 0.22 eV, or 45% of r²SCAN+rVV10's value."}], "notes": ["Where two minima follow each other on the path, the saddle between them wasn't located. They can differ in conformation or in bonding."], "states": [{"state": "the path's start", "is": "a minimum", "energy_eV": -2.94, "lengths_Å": {"H125–C130": 2.85, "Hf127–O119": 2.11, "O119–H125": 0.96, "Hf127–C128": 2.53, "Hf127–C129": 2.55, "Hf127–C130": 2.57, "Hf127–C131": 2.54, "Hf127–C132": 2.53}, "bonded_neighbours_Å": {"O119": "H125 0.96, Hf127 2.11, Zr103 2.15", "H125": "O119 0.96", "Hf127": "O119 2.11, O107 2.18, Cl139 2.49, Cl138 2.50, Cl140 2.62, C132 2.53, C128 2.53, C131 2.54, C129 2.55, C130 2.57", "C128": "H133 1.08, C132 1.41, C129 1.42, Hf127 2.53", "C129": "H134 1.08, C130 1.41, C128 1.42, Hf127 2.55", "C130": "H135 1.08, C129 1.41, C131 1.41, Hf127 2.57", "C131": "H136 1.08, C130 1.41, C132 1.41, Hf127 2.54", "C132": "H137 1.08, C128 1.41, C131 1.41, Hf127 2.53"}, "bader_charges_e": {"O119": -1.27, "H125": 0.6, "Hf127": 2.47, "C128": -0.14, "C129": -0.15, "C130": -0.13, "C131": -0.16, "C132": -0.14, "sum over the atoms from the gas": -0.1}, "gap_eV": {"r²SCAN+rVV10": 3.91, "HSE06-D3(BJ)": 4.78}, "dipole_e_Å": -0.08, "other_bonds_since_the_reactants": "Zr97–Cl140, Zr100–Cl138 and O107–Hf127 formed, and Zr97–O119 parted"}, {"state": "intermediate 1", "is": "a minimum", "energy_eV": -2.37, "lengths_Å": {"H125–C130": 2.14, "Hf127–O119": 2.05, "O119–H125": 0.97, "Hf127–C128": 2.44, "Hf127–C129": 3.13, "Hf127–C130": 3.56, "Hf127–C131": 3.24, "Hf127–C132": 2.52}, "other_bonds_since_the_reactants": "Zr97–Cl140, Zr100–Cl138 and O107–Hf127 formed, and Zr97–O119 parted"}, {"state": "the saddle", "is": "a saddle", "energy_eV": -1.84, "lengths_Å": {"H125–C130": 1.3, "Hf127–O119": 1.96, "O119–H125": 1.36, "Hf127–C128": 2.62, "Hf127–C129": 3.18, "Hf127–C130": 3.51, "Hf127–C131": 3.32, "Hf127–C132": 2.73}, "angles_deg": {"O119–H125–C130": 158, "Hf127–C130–H125": 44, "H125–O119–Hf127": 110, "C128–Hf127–O119": 87, "C129–Hf127–O119": 63, "C130–Hf127–O119": 47, "C131–Hf127–O119": 61, "C132–Hf127–O119": 84}, "imaginary_wavenumber_per_cm": 908, "bonded_neighbours_Å": {"O119": "Hf127 1.96, Zr103 2.10", "H125": "C130 1.30", "Hf127": "O119 1.96, O107 2.01, Cl138 2.48, Cl139 2.48, Cl140 2.55, C128 2.62, C132 2.73", "C128": "H133 1.08, C129 1.38, C132 1.45, Hf127 2.62", "C129": "H134 1.08, C128 1.38, C130 1.45", "C130": "H135 1.08, H125 1.30, C131 1.45, C129 1.45", "C131": "H136 1.08, C132 1.38, C130 1.45", "C132": "H137 1.08, C131 1.38, C128 1.45, Hf127 2.73"}, "bader_charges_e": {"O119": -1.24, "H125": 0.4, "Hf127": 2.53, "C128": -0.2, "C129": -0.05, "C130": -0.18, "C131": -0.03, "C132": -0.16}, "gap_eV": {"r²SCAN+rVV10": 3.68, "HSE06-D3(BJ)": 4.52}, "dipole_e_Å": -0.26, "other_bonds_since_the_reactants": "Zr97–Cl140, Zr100–Cl138 and O107–Hf127 formed, and Zr97–O119 and Zr103–O107 parted"}, {"state": "the path's end", "is": "a minimum", "energy_eV": -2.23, "lengths_Å": {"H125–C130": 1.09, "Hf127–O119": 1.9, "O119–H125": 2.37, "Hf127–C128": 2.74, "Hf127–C129": 3.12, "Hf127–C130": 3.56, "Hf127–C131": 3.34, "Hf127–C132": 2.89}, "bonded_neighbours_Å": {"O119": "Hf127 1.90, Zr103 2.06", "H125": "C130 1.09", "Hf127": "O119 1.90, O107 1.99, Cl138 2.48, Cl139 2.53, Cl140 2.54, C128 2.74", "C128": "H133 1.08, C129 1.36, C132 1.47, Hf127 2.74", "C129": "H134 1.08, C128 1.36, C130 1.49", "C130": "H125 1.09, H135 1.10, C131 1.49, C129 1.49", "C131": "H136 1.08, C132 1.35, C130 1.49", "C132": "H137 1.08, C131 1.35, C128 1.47"}, "bader_charges_e": {"O119": -1.23, "H125": 0.09, "Hf127": 2.52, "C128": -0.15, "C129": -0.06, "C130": 0.01, "C131": -0.03, "C132": -0.1}, "gap_eV": {"r²SCAN+rVV10": 3.84, "HSE06-D3(BJ)": 4.7}, "dipole_e_Å": 0.12, "other_bonds_since_the_reactants": "Zr97–Cl140, Zr100–Cl138 and O107–Hf127 formed, and Zr97–O119 and Zr103–O107 parted"}, {"state": "the surface after the step", "is": "a minimum", "lengths_Å": {"Hf127–O119": 1.86}, "bonded_neighbours_Å": {"O119": "Hf127 1.86, Zr103 2.05", "Hf127": "O119 1.86, O107 2.12, Cl139 2.37, Cl140 2.45, Cl138 2.46"}, "bader_charges_e": {"O119": -1.2, "Hf127": 2.5}, "gap_eV": {"r²SCAN+rVV10": 4.43, "HSE06-D3(BJ)": 5.53}, "band_edges_from_the_vacuum_eV": {"r²SCAN+rVV10": {"highest_filled": -7.62, "lowest_empty": -3.2}, "HSE06-D3(BJ)": {"highest_filled": -8.34, "lowest_empty": -2.8}}, "dipole_e_Å": -0.81, "other_bonds_since_the_reactants": "Zr97–Cl140, Zr100–Cl138 and O107–Hf127 formed, and Zr97–O119 parted"}, {"state": "the leaving gas", "is": "a molecule of C₅H₆", "lengths_Å": {"H125–C130": 1.1}, "bonded_neighbours_Å": {"H125": "C130 1.10", "C128": "H133 1.08, C129 1.35, C132 1.46", "C129": "H134 1.08, C128 1.35, C130 1.50", "C130": "H135 1.10, H125 1.10, C131 1.50, C129 1.50", "C131": "H136 1.08, C132 1.35, C130 1.50", "C132": "H137 1.08, C131 1.35, C128 1.46"}, "bader_charges_e": {"H125": 0.03, "C128": -0.04, "C129": -0.05, "C130": 0.02, "C131": -0.05, "C132": -0.04}, "homo_lumo_gap_eV": {"r²SCAN+rVV10": 4.15, "HSE06-D3(BJ)": 5.0}}], "vibrations_at_its_top": {"method": "r²SCAN+rVV10, harmonic, with imaginary wavenumbers written as negative", "moving_atoms": "C5H6Cl3HfO2", "zero_point_energy_less_the_reactants_eV": -0.14, "wavenumbers_per_cm": [3223, 3210, 3205, 3188, 3176, 1509, 1486, 1424, 1405, 1353, 1278, 1130, 1088, 1080, 1043, 1008, 1002, 965, 911, 893, 849, 844, 802, 754, 681, 649, 601, 576, 565, 426, 335, 309, 299, 279, 260, 246, 204, 190, 167, 156, 142, 127, 119, 100, 84, 76, 74, 56, 51, 44, -917]}, "positions_Å": {"the saddle": "Zr97 7.62 2.07 14.23; Zr100 10.25 -0.46 14.46; Zr103 10.81 3.73 14.87; O107 9.50 1.51 15.29; O119 10.46 3.41 16.91; H125 10.82 4.01 18.07; Hf127 9.47 1.76 17.29; C128 10.29 2.03 19.77; C129 11.40 2.83 19.59; C130 10.95 4.18 19.35; C131 9.53 4.17 19.57; C132 9.12 2.87 19.76; H133 10.30 0.96 19.97; H134 12.43 2.49 19.53; H135 11.58 5.06 19.47; H136 8.88 5.03 19.48; H137 8.10 2.53 19.92; Cl138 11.14 -0.07 17.21; Cl139 7.82 0.11 18.13; Cl140 7.39 3.13 16.77", "the surface after the step": "Zr97 7.64 2.02 14.26; Zr100 10.23 -0.47 14.46; Zr103 10.77 3.70 14.85; O107 9.59 1.53 15.20; O119 10.34 3.50 16.85; Hf127 9.69 1.82 17.30; Cl138 10.98 -0.27 17.18; Cl139 9.66 1.83 19.67; Cl140 7.25 1.88 17.06"}, "notes_on_the_results": {"doubts": ["Intermediate 1 lies 0.57 eV above the path's start. No path up to it was converged, so a higher saddle may lie there."]}}, {"sort": "scission of its Hf–Cl bond", "equation": "HfCpCl₃ → Hf(C₅H₅)Cl₂* + Cl*", "reacting_bonds": {"where_the_path's_search_began": "with the molecule's Hf brought to an OH bonded to two Zr, and its Cl to a Zr atom bonded to six O", "bonds_to_form": ["Hf127–O118", "Cl139–Zr102"], "bonds_to_break": ["Hf127–Cl139"]}, "outcome": "One saddle was found on the path.", "values": [{"quantity": "barrier, from the bound molecule to the highest saddle", "eV": {"r²SCAN+rVV10": 0.79, "HSE06-D3(BJ)": 0.81, "optB88-vdW": 0.74, "rev-vdW-DF2": 0.75, "ωB97M-V": 0.81}, "agreement": "The slab's 5 methods with dispersion span 0.07 eV, or 9% of r²SCAN+rVV10's value."}, {"quantity": "energy of the highest saddle, from the reactants apart", "eV": {"r²SCAN+rVV10": -2.16, "HSE06-D3(BJ)": -2.5, "optB88-vdW": -1.95, "rev-vdW-DF2": -1.71, "ωB97M-V": -2.37}, "agreement": "The slab's 5 methods with dispersion agree on the sign, and span 0.79 eV, or 37% of r²SCAN+rVV10's value."}, {"quantity": "reaction energy with all the products on the surface, from the reactants apart", "eV": {"r²SCAN+rVV10": -3.2, "HSE06-D3(BJ)": -3.55, "optB88-vdW": -2.9, "rev-vdW-DF2": -2.67, "ωB97M-V": -3.46}, "agreement": "The slab's 5 methods with dispersion agree on the sign, and span 0.88 eV, or 27% of r²SCAN+rVV10's value."}], "states": [{"state": "the saddle", "is": "a saddle", "energy_eV": -2.16, "lengths_Å": {"Hf127–O118": 2.08, "Cl139–Zr102": 2.7, "Hf127–Cl139": 3.62}, "angles_deg": {"Cl139–Hf127–O118": 60, "Hf127–Cl139–Zr102": 115}, "imaginary_wavenumber_per_cm": 58, "bonded_neighbours_Å": {"Zr102": "O96 2.09, O114 2.10, O81 2.10, O108 2.18, O111 2.20, O88 2.27, Cl139 2.70", "O118": "H126 0.97, Hf127 2.08, Zr98 2.22", "Hf127": "O118 2.08, O109 2.10, Cl138 2.42, Cl140 2.50, C130 2.49, C131 2.51, C132 2.54, C129 2.56, C128 2.59", "Cl139": "Zr102 2.70"}, "bader_charges_e": {"Zr102": 2.67, "O118": -1.29, "Hf127": 2.45, "Cl139": -0.77, "sum over the atoms from the gas": -0.11}, "gap_eV": {"r²SCAN+rVV10": 3.77, "HSE06-D3(BJ)": 4.72}, "dipole_e_Å": -0.08, "other_bonds_since_the_reactants": "Zr100–Cl138, Zr104–Cl140 and O109–Hf127 formed, and Zr105–O118 parted"}, {"state": "the path's end", "is": "a minimum", "energy_eV": -3.2, "lengths_Å": {"Hf127–O118": 2.05, "Cl139–Zr102": 2.64, "Hf127–Cl139": 4.57}, "bonded_neighbours_Å": {"Zr102": "O96 2.05, O81 2.09, O114 2.14, O108 2.15, O111 2.22, O88 2.27, Cl139 2.64", "O118": "H126 0.97, Hf127 2.05, Zr98 2.16", "Hf127": "O118 2.05, O109 2.15, O116 2.26, C131 2.51, C130 2.52, C132 2.55, C129 2.55, C128 2.56, Cl138 2.55, Cl140 2.55", "Cl139": "Zr102 2.64"}, "bader_charges_e": {"Zr102": 2.66, "O118": -1.3, "Hf127": 2.5, "Cl139": -0.75, "sum over the atoms from the gas": -0.1}, "gap_eV": {"r²SCAN+rVV10": 3.91, "HSE06-D3(BJ)": 4.81}, "dipole_e_Å": -0.26, "other_bonds_since_the_reactants": "Zr92–O120, Zr100–Cl138, Zr104–Cl140, O109–Hf127 and O116–Hf127 formed, and Zr105–O118 parted"}]}, {"sort": "exchange of its Cl with the face's O–H", "equation": "O–H* + HfCpCl₃ → O–Hf(C₅H₅)Cl₂* + HCl", "outcome": "DFT joined no sound path from the reactants to the product. A proposed top converged to a saddle, which wasn't followed down.", "doubts": ["Some of these results are doubtful; see the notes after them."], "values": [{"quantity": "barrier, from the bound molecule to the highest saddle", "eV": {"r²SCAN+rVV10": 1.55, "HSE06-D3(BJ)": 1.63, "optB88-vdW": 1.37, "rev-vdW-DF2": 1.38, "ωB97M-V": 1.64}, "agreement": "The slab's 5 methods with dispersion span 0.27 eV, or 17% of r²SCAN+rVV10's value."}, {"quantity": "energy of the highest saddle, from the reactants apart", "eV": {"r²SCAN+rVV10": -1.39, "HSE06-D3(BJ)": -1.68, "optB88-vdW": -1.33, "rev-vdW-DF2": -1.08, "ωB97M-V": -1.54}, "agreement": "The slab's 5 methods with dispersion agree on the sign, and span 0.60 eV, or 43% of r²SCAN+rVV10's value."}, {"quantity": "reaction energy with the by-product in the gas, from the reactants apart", "eV": {"r²SCAN+rVV10": -1.62, "HSE06-D3(BJ)": -1.86, "optB88-vdW": -1.57, "rev-vdW-DF2": -1.36, "ωB97M-V": -1.85}, "agreement": "The slab's 5 methods with dispersion agree on the sign, and span 0.50 eV, or 31% of r²SCAN+rVV10's value."}], "states": [{"state": "the saddle", "lengths_Å": {"H126–Cl138": 2.12, "Hf127–O118": 1.98, "O118–H126": 0.99, "Hf127–Cl138": 3.35}, "imaginary_wavenumber_per_cm": 64, "bonded_neighbours_Å": {"O118": "H126 0.99, Hf127 1.98, Zr98 2.34", "H126": "O118 0.99", "Hf127": "O118 1.98, Cl140 2.35, Cl139 2.39, C129 2.45, C130 2.46, C128 2.49, C131 2.53, C132 2.53", "Cl138": "Zr100 2.68"}, "bader_charges_e": {"O118": -1.31, "H126": 0.62, "Hf127": 2.42, "Cl138": -0.76}, "gap_eV": {"r²SCAN+rVV10": 3.54, "HSE06-D3(BJ)": 4.55}, "dipole_e_Å": 0.21}, {"state": "the surface after the step", "is": "a minimum", "lengths_Å": {"Hf127–O113": 2.19}, "bonded_neighbours_Å": {"O113": "Zr92 2.12, Zr104 2.22, Zr100 2.24, Hf127 2.19", "O115": "Hf127 2.01, Zr92 2.10, Zr105 2.41", "Hf127": "O115 2.01, O113 2.19, O120 2.22, C131 2.50, C132 2.51, C130 2.52, C129 2.54, C128 2.55, Cl140 2.54, Cl138 2.70"}, "bader_charges_e": {"O113": -1.36, "O115": -1.3, "Hf127": 2.49}, "gap_eV": {"r²SCAN+rVV10": 3.97, "HSE06-D3(BJ)": 4.86}, "band_edges_from_the_vacuum_eV": {"r²SCAN+rVV10": {"highest_filled": -6.32, "lowest_empty": -2.35}, "HSE06-D3(BJ)": {"highest_filled": -6.79, "lowest_empty": -1.93}}, "dipole_e_Å": -0.17, "other_bonds_since_the_reactants": "Zr100–Cl140, Zr104–Cl138, O115–Hf127 and O120–Hf127 formed, and Zr104–O120 parted"}], "notes_on_the_results": {"doubts": ["Its saddle is DFT's version of a proposed path's top, and wasn't joined to the reactants and the product, so a higher one may lie on the way."]}}], "rates": {"about": "Rates are by transition-state theory, from each named method's energies on r²SCAN+rVV10's structures, with a value for each temperature. The spread is the range of the methods' logarithms. rev-vdW-DF2 and optB88-vdW are close kin, so their agreement shows little. Gases are ideal, with their translation, rigid rotation, symmetry number and spin. Calculated vibrations are r²SCAN+rVV10's harmonic ones, of the whole molecule and of the surface's light atoms that it engages. A small imaginary one counts as real, and any under 50 cm⁻¹ is raised to that. Estimated vibrations come from a rule of ours, which turns a gas's rigid motions into soft vibrations and is fitted to calculated ones, so their prefactors are only typical ones. On 919 calculated states, most of them outside that fit, it misses the free energy's thermal part by 12% on average (about 13-fold in a rate at 280 °C), and by far more with bulky ligands, so it's shifted to match a like calculated state where there is one. Every site is taken to cover 0.2 nm², to match the calculated one, to ignore its neighbours and to trap each molecule that strikes it while it's empty. Desorption follows from that by detailed balance. “At once” marks a constant over kT/h, about 10¹³ s⁻¹, where this theory fails and no spread is given. A reaction's rate is how fast an unreacted site is converted for good, if that were its only reaction. A product can fall back until its by-product leaves, or until a further step uses it up, which is assumed to take a second. Only the time that a site spends unreacted is counted, so a rate can exceed that step's. The rate includes the wait for a molecule, so it can't exceed the collisions, and methods that all reach that limit may still differ on the barrier. Tunnelling, other conformers and a weakly bound molecule's free gliding are left out, so the spread isn't the whole error. These are single steps on an ideal face, and not rates of growth.", "celsius": [150, 250, 350, 450], "gas_pressure_Pa": 10, "log10_collisions_with_a_site_per_second": [4.1, 4.1, 4.1, 4.0], "the_whole_molecule": {"vibrations": "calculated", "entropy_of_adsorption_J_per_mol_K_at_250_C_and_1_bar": -212, "desorption": {"log10_prefactor_per_second_at_250_C": 19.0, "arrhenius_activation_energy_eV_at_250_C": {"r²SCAN+rVV10": 2.84, "rev-vdW-DF2": 2.36, "optB88-vdW": 2.6, "HSE06-D3(BJ)": 3.21, "ωB97M-V": 3.08}, "log10_rate_constant_per_second": {"r²SCAN+rVV10": [-14.9, -8.4, -4.0, -0.9], "rev-vdW-DF2": [-9.2, -3.8, -0.2, 2.4], "optB88-vdW": [-12.0, -6.0, -2.0, 0.8], "HSE06-D3(BJ)": [-19.3, -12.0, -7.0, -3.5], "ωB97M-V": [-17.7, -10.7, -6.0, -2.6], "spread": [10.1, 8.2, 6.8, 5.9]}}, "log10_share_of_sites_taken_if_it_did_not_react": {"r²SCAN+rVV10": [0.0, 0.0, 0.0, 0.0], "rev-vdW-DF2": [0.0, 0.0, 0.0, 0.0], "optB88-vdW": [0.0, 0.0, 0.0, 0.0], "HSE06-D3(BJ)": [0.0, 0.0, 0.0, 0.0], "ωB97M-V": [0.0, 0.0, 0.0, 0.0], "spread": [0.0, 0.0, 0.0, 0.0]}}, "reactions": [{"equation": "O–H* + HfCpCl₃ → O–HfCl₃* + CpH", "vibrations": "calculated", "over_its_transition_state_from_the_bound_molecule": {"log10_prefactor_per_second_at_250_C": 13.5, "arrhenius_activation_energy_eV_at_250_C": {"r²SCAN+rVV10": 0.97, "rev-vdW-DF2": 0.85, "optB88-vdW": 0.85, "HSE06-D3(BJ)": 0.99, "ωB97M-V": 1.26}, "log10_rate_constant_per_second": {"r²SCAN+rVV10": [2.0, 4.2, 5.7, 6.8], "rev-vdW-DF2": [3.4, 5.3, 6.7, 7.6], "optB88-vdW": [3.4, 5.3, 6.7, 7.6], "HSE06-D3(BJ)": [1.7, 4.0, 5.5, 6.6], "ωB97M-V": [-1.4, 1.4, 3.4, 4.8], "spread": [4.8, 3.9, 3.3, 2.8]}}, "log10_reverse_rate_constant_per_second": {"r²SCAN+rVV10": [8.9, 9.5, 10.0, 10.3], "rev-vdW-DF2": [9.1, 9.7, 10.1, 10.4], "optB88-vdW": [8.4, 9.1, 9.6, 10.0], "HSE06-D3(BJ)": [8.7, 9.3, 9.8, 10.1], "ωB97M-V": [6.8, 7.8, 8.5, 9.0], "spread": [2.3, 1.9, 1.6, 1.4]}, "desorption_of_its_by_product": {"log10_rate_constant_per_second": {"r²SCAN+rVV10": [12.2, "at once", "at once", "at once"], "rev-vdW-DF2": ["at once", "at once", "at once", "at once"], "optB88-vdW": [12.8, "at once", "at once", "at once"], "HSE06-D3(BJ)": [12.4, "at once", "at once", "at once"], "ωB97M-V": [11.4, 12.4, 13.1, "at once"]}}, "log10_chance_that_a_colliding_molecule_reacts_before_it_leaves": {"r²SCAN+rVV10": [0.0, 0.0, 0.0, 0.0], "rev-vdW-DF2": [0.0, 0.0, 0.0, 0.0], "optB88-vdW": [0.0, 0.0, 0.0, 0.0], "HSE06-D3(BJ)": [0.0, 0.0, 0.0, 0.0], "ωB97M-V": [0.0, 0.0, 0.0, 0.0], "spread": [0.0, 0.0, 0.0, 0.0]}, "log10_rate_per_site_per_second_if_it_were_the_only_reaction": {"r²SCAN+rVV10": [2.0, 3.9, 4.0, 4.0], "rev-vdW-DF2": [3.3, 4.1, 4.1, 4.0], "optB88-vdW": [3.3, 4.1, 4.1, 4.0], "HSE06-D3(BJ)": [1.7, 3.7, 4.0, 4.0], "ωB97M-V": [-1.4, 1.4, 3.3, 4.0], "spread": [4.7, 2.7, 0.8, 0.0]}}, {"equation": "HfCpCl₃ → Hf(C₅H₅)Cl₂* + Cl*", "note": "By r²SCAN+rVV10 at 150 °C its product mostly falls back, so its rate rests on the assumed further step, and would be higher if that is quicker.", "vibrations": "calculated", "over_its_transition_state_from_the_bound_molecule": {"log10_prefactor_per_second_at_250_C": 12.3, "arrhenius_activation_energy_eV_at_250_C": {"r²SCAN+rVV10": 0.8, "rev-vdW-DF2": 0.77, "optB88-vdW": 0.76, "HSE06-D3(BJ)": 0.83, "ωB97M-V": 0.82}, "log10_rate_constant_per_second": {"r²SCAN+rVV10": [2.8, 4.6, 5.8, 6.7], "rev-vdW-DF2": [3.2, 4.9, 6.1, 7.0], "optB88-vdW": [3.3, 5.0, 6.2, 7.0], "HSE06-D3(BJ)": [2.4, 4.3, 5.6, 6.5], "ωB97M-V": [2.5, 4.4, 5.6, 6.6], "spread": [0.9, 0.7, 0.6, 0.5]}}, "log10_reverse_rate_constant_per_second": {"r²SCAN+rVV10": [0.6, 2.9, 4.5, 5.7], "rev-vdW-DF2": [1.6, 3.7, 5.2, 6.3], "optB88-vdW": [1.7, 3.8, 5.3, 6.3], "HSE06-D3(BJ)": [0.4, 2.8, 4.4, 5.6], "ωB97M-V": [0.0, 2.5, 4.1, 5.3], "spread": [1.7, 1.3, 1.2, 1.0]}, "log10_rate_of_first_reaching_its_product_per_site_per_second": {"r²SCAN+rVV10": [2.8, 4.0, 4.0, 4.0], "rev-vdW-DF2": [3.1, 4.0, 4.0, 4.0], "optB88-vdW": [3.2, 4.0, 4.0, 4.0], "HSE06-D3(BJ)": [2.4, 3.9, 4.0, 4.0], "ωB97M-V": [2.5, 3.9, 4.0, 4.0], "spread": [0.8, 0.1, 0.0, 0.0]}, "log10_rate_per_site_per_second_if_it_were_the_only_reaction": {"r²SCAN+rVV10": [2.1, 1.7, 1.3, 1.0], "rev-vdW-DF2": [1.6, 1.2, 0.9, 0.7], "optB88-vdW": [1.6, 1.2, 0.9, 0.7], "HSE06-D3(BJ)": [1.9, 1.5, 1.2, 0.9], "ωB97M-V": [2.2, 1.9, 1.5, 1.2], "spread": [0.6, 0.7, 0.6, 0.5]}}, {"equation": "O–H* + HfCpCl₃ → O–Hf(C₅H₅)Cl₂* + HCl", "vibrations": "calculated and estimated", "over_its_transition_state_from_the_bound_molecule": {"log10_prefactor_per_second_at_250_C": 12.3, "log10_rate_constant_per_second": {"r²SCAN+rVV10": [-6.4, -2.8, -0.4, 1.4], "rev-vdW-DF2": [-4.3, -1.1, 1.0, 2.6], "optB88-vdW": [-4.2, -1.0, 1.1, 2.7], "HSE06-D3(BJ)": [-7.3, -3.6, -1.0, 0.8], "ωB97M-V": [-7.4, -3.7, -1.1, 0.8], "spread": [3.2, 2.7, 2.2, 1.9]}}, "log10_rate_per_site_per_second_if_it_were_the_only_reaction": {"r²SCAN+rVV10": [-6.4, -2.8, -0.4, 1.4], "rev-vdW-DF2": [-4.3, -1.1, 1.0, 2.6], "optB88-vdW": [-4.2, -1.0, 1.1, 2.6], "HSE06-D3(BJ)": [-7.3, -3.6, -1.0, 0.8], "ωB97M-V": [-7.4, -3.7, -1.1, 0.8], "spread": [3.2, 2.7, 2.2, 1.8]}}]}, "notes_on_the_results": {"doubts": ["Every OH bridges two Zr, whereas half of those on the like face of HfO₂ are terminal, so the two differ in their sites as well as their cation.", "The face has rearranged under the bound molecule, in that 1 of its Zr–O bonds parted. The binding includes that, and no barrier to it was searched for."]}, "run_times": ["placing of the adsorbate's starts, by geometry alone: 4 s on 4 vCPUs (Intel Xeon).", "relaxations with a learned potential, and not DFT, 2 runs (140 atoms): 2 to 39 s each on one shared H100.", "anneals by molecular dynamics, and relaxations with a learned potential, and not DFT, 5 runs (129 to 140 atoms): 25 to 68 s each on one shared H100.", "search for poses with the learned potential PET-MAD-S 1.6.0 and D3 (140 atoms): 1,480 s on 16 vCPUs (Intel Xeon).", "r²SCAN+rVV10 relaxation, with the learned potential PET-MAD choosing the steps, 17 runs (126 to 140 atoms): 48 to 260 s each on 16 vCPUs (AMD EPYC, Intel Xeon).", "r²SCAN+rVV10 single point, with a search for lower electronic states, 22 runs (126 to 140 atoms): 93 to 703 s each on 16 vCPUs (AMD EPYC, Intel Xeon).", "r²SCAN+rVV10 relaxation of a molecule in the DFT code, with the learned potential PET-MAD choosing the steps, 4 runs (2 to 14 atoms): 32 to 64 s each on 8 vCPUs (AMD EPYC, Intel Xeon).", "r²SCAN+rVV10 single point of a molecule in the DFT code, with a search for lower electronic states, 4 runs (2 to 14 atoms): 39 to 133 s each on 8 vCPUs (AMD EPYC, Intel Xeon).", "search for the step's paths with the learned potential PET-MAD and D3(BJ), 3 runs (140 atoms): 3,391 to 5,581 s each on 32 vCPUs (AMD EPYC, Intel Xeon).", "first guesses at the step's saddles with the learned potential PET-MAD and D3(BJ), 3 runs (140 atoms): 408 to 443 s each on 16 vCPUs (AMD EPYC, Intel Xeon).", "searches for saddles and their ends with a learned potential, and not DFT, 9 runs (140 atoms): 28 to 591 s each on one shared H100.", "turning groups about their bonds, with no energies, 3 runs: 2 s each on 4 vCPUs (Intel Xeon).", "checks of the proposed structures with the learned potential PET-MAD and D3(BJ), 3 runs (140 atoms): 427 to 1,928 s each on 8 vCPUs (AMD EPYC, Intel Xeon).", "r²SCAN+rVV10 search for saddles and their ends in the DFT code, with the learned potential PET-MAD choosing the steps, 3 runs (140 atoms): 540 to 4,196 s each on 32 vCPUs (AMD EPYC, Intel Xeon).", "rev-vdW-DF2 single point of a molecule in the DFT code, with a search for lower electronic states, 4 runs (2 to 14 atoms): 24 to 131 s each on 8 vCPUs (Intel Xeon).", "optB88-vdW single point of a molecule in the DFT code, with a search for lower electronic states, 4 runs (2 to 14 atoms): 29 to 129 s each on 8 vCPUs (Intel Xeon).", "HSE06-D3(BJ) single point of a molecule in the DFT code, with a search for lower electronic states (14 atoms): 14 s on one H100.", "ωB97M-V single point of a molecule in the DFT code, with a search for lower electronic states (14 atoms): 28 s on one H100.", "rev-vdW-DF2 single point, with a search for lower electronic states, 5 runs (126 to 140 atoms): 44 to 228 s each on 16 vCPUs (AMD EPYC, Intel Xeon).", "optB88-vdW single point, with a search for lower electronic states, 5 runs (126 to 140 atoms): 58 to 167 s each on 16 vCPUs (AMD EPYC, Intel Xeon).", "HSE06-D3(BJ) single point, with a search for lower electronic states (126 atoms): 18 s on one H200.", "ωB97M-V single point, with a search for lower electronic states (126 atoms): 49 s on one H200.", "rev-vdW-DF2 single points on 3 structures in the DFT code, with a search for lower electronic states (140 atoms): 656 s on 16 vCPUs (Intel Xeon).", "optB88-vdW single points on 3 structures in the DFT code, with a search for lower electronic states (140 atoms): 561 s on 16 vCPUs (Intel Xeon).", "HSE06-D3(BJ) single points on 3 structures in the DFT code, with a search for lower electronic states (140 atoms): 63 s on one H100.", "ωB97M-V single points on 3 structures in the DFT code, with a search for lower electronic states (140 atoms): 151 s on one H100.", "r²SCAN+rVV10 search for saddles and their ends in the DFT code, with the learned potential PET-MAD choosing the steps, 3 runs (140 atoms): 190 to 2,259 s each on 16 vCPUs (AMD EPYC, Intel Xeon).", "HSE06-D3(BJ) single point of a molecule in the DFT code, with a search for lower electronic states, 3 runs (2 to 11 atoms): 28 to 49 s each on 8 vCPUs (Intel Xeon).", "ωB97M-V single point of a molecule in the DFT code, with a search for lower electronic states, 3 runs (2 to 11 atoms): 94 to 111 s each on 8 vCPUs (Intel Xeon).", "rev-vdW-DF2 single points on 4 structures in the DFT code, with a search for lower electronic states (140 atoms): 212 s on 16 vCPUs (AMD EPYC).", "optB88-vdW single points on 4 structures in the DFT code, with a search for lower electronic states (140 atoms): 270 s on 16 vCPUs (AMD EPYC).", "HSE06-D3(BJ) single points on 4 structures in the DFT code, with a search for lower electronic states (140 atoms): 5,302 s on 16 vCPUs (Intel Xeon).", "ωB97M-V single points on 4 structures in the DFT code, with a search for lower electronic states (140 atoms): 16,379 s on 16 vCPUs (Intel Xeon).", "HSE06-D3(BJ) single point, with a search for lower electronic states, 4 runs (138 to 140 atoms): 401 to 748 s each on 16 vCPUs (AMD EPYC, Intel Xeon).", "ωB97M-V single point, with a search for lower electronic states, 3 runs (140 atoms): 2,035 to 7,538 s each on 16 vCPUs (AMD EPYC, Intel Xeon).", "rev-vdW-DF2 single points on 2 structures in the DFT code, with a search for lower electronic states (140 atoms): 122 s on 16 vCPUs (AMD EPYC).", "optB88-vdW single points on 2 structures in the DFT code, with a search for lower electronic states (140 atoms): 135 s on 16 vCPUs (AMD EPYC).", "HSE06-D3(BJ) single points on 2 structures in the DFT code, with a search for lower electronic states (140 atoms): 865 s on 16 vCPUs (AMD EPYC).", "ωB97M-V single points on 2 structures in the DFT code, with a search for lower electronic states (140 atoms): 8,248 s on 16 vCPUs (Intel Xeon).", "search for the lowest product with the learned potential PET-MAD and D3(BJ) (140 atoms): 547 s on 16 vCPUs (Intel Xeon).", "r²SCAN+rVV10 search near a path's top in the DFT code, with the learned potential PET-MAD choosing the steps, 2 runs (140 atoms): 179 to 290 s each on 16 vCPUs (AMD EPYC).", "a run of the DFT code that needed more memory (138 atoms): 569 s on 16 vCPUs (AMD EPYC).", "ωB97M-V single point, with a search for lower electronic states (138 atoms): 1,034 s on 32 vCPUs (AMD EPYC).", "r²SCAN+rVV10 force constants by finite differences in the DFT code, 20 runs (126 to 140 atoms): 248 to 1,888 s each on 16 vCPUs (AMD EPYC, Intel Xeon).", "r²SCAN+rVV10 force constants by finite differences in the DFT code, 2 runs (11 to 14 atoms): 839 to 891 s each on 8 vCPUs (Intel Xeon)."]}